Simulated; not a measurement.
{"formula": "Ni13Pt2", "space_group": "P-1", "property": "orbital make-up of the electronic states", "method": {"name": "r²SCAN, with Löwdin's projections of the states", "program": "our DFT code", "known_error": "In our tests on 61 crystals, our DFT code and VASP agreed within 0.05 eV on a centre and 1 point on a share nine times in ten, but another choice of orbitals often changes a share by 10 to 60% of itself, and typically moves a centre by 0.1 eV, or by 0.3 for an early metal's d and 0.7 for a metal's p."}, "notes": ["Our DFT code projects the states on free atoms' orbitals, made orthogonal by Löwdin's method, and our own script averages over energy, so counts and shares are approximate.", "A shell's centre is the mean energy of the middle 80% of its filled states, over all its element's atoms, and its marks are the means around their 10% and 90% points. Its count includes its share of the bonds, so a formally empty shell has one too.", "Energies are from the Fermi level, and states are counted down to −12 eV. A shell may have gaps between its marks, so its centre is a mean and needn't be a level. Weight in a distant band can pull a mark far out, and the centre too.", "Densities of states are of both spins, and are converged to about 5%, except beside narrow peaks and in dips. Those at the Fermi level are averaged over about 0.1 eV, so beside a steep edge they take in its tail.", "The rest of the states lies in shells that aren't named, such as most elements' outer s, or in no orbital, as between the atoms. Most metals' empty p shells aren't projected on, so their neighbours' counts and shares take in part of that weight.", "These states are calculated without spin–orbit coupling, which would split Pt 5d.", "The remaining notes are on the crystal's structure and ground state.", "r²SCAN can give a metal moments that are too large, or that the real one lacks, and can choose the wrong order."], "structure": {"cell": {"a": 4.33, "b": 6.571, "c": 6.627, "alpha": 73.52, "beta": 76.74, "gamma": 88.96}, "sites": [["Ni", "1a", 0, 0, 0], ["Ni", "2i", 0.0669, 0.1288, 0.305], ["Ni", "2i", 0.1881, 0.3753, 0.9415], ["Ni", "2i", 0.256, 0.5022, 0.2427], ["Ni", "2i", 0.3101, 0.6292, 0.5702], ["Ni", "2i", 0.3763, 0.7498, 0.8726], ["Ni", "2i", 0.4383, 0.8809, 0.1822], ["Pt", "2i", 0.1346, 0.2419, 0.6206]], "relaxed_in": "r²SCAN", "starting_structure": "a calculated one from the Alexandria database"}, "values": {"filled_shells": {"Ni 3d": {"electrons_per_atom": 8.8, "centre_eV": -2.25, "lower_mark_eV": -4.4, "upper_mark_eV": -0.7}, "Pt 5d": {"electrons_per_atom": 9.0, "centre_eV": -4.08, "lower_mark_eV": -5.8, "upper_mark_eV": -1.1}}, "states_at_the_fermi_level_per_eV_per_atom": 0.94, "mean_states_per_eV_per_atom_in_ranges_from_the_fermi_level": {"−1.5 to 0 eV": 1.8, "−0.3 to 0 eV": 0.97, "0 to 0.3 eV": 1.12, "0 to 1.5 eV": 0.68}, "shares_at_the_fermi_level_percent": {"Ni 3d": 85, "Pt 5d": 6, "the rest": 9}, "states_at_the_fermi_level_per_eV_per_atom_of_its_element": {"Ni 3d": 0.92, "Pt 5d": 0.44}}, "ground_state": {"method": "r²SCAN", "program": "our DFT code", "energy_above_hull_meV_per_atom": 91, "magnetic_order": "ferromagnetic"}, "notes_on_the_results": {"notes": ["Within 1.5 eV of the Fermi level the density of states, per eV and atom and averaged over about 0.1 eV, is highest (2.89) at −1.15 eV. Within 1.5 eV of the Fermi level it is lowest (0.30) at +1.45 eV."]}, "run_times": {"this_property": ["Our DFT code, r²SCAN single point with density of states (15 atoms, 324 k-points, 1,936-point k-mesh for the density of states, spin-polarised): 7.0 min on 16 vCPUs (AMD EPYC)."]}}